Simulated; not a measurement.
{"formula": "ErPdSn", "space_group": "Pnma", "property": "orbital make-up of the electronic states", "method": {"name": "r²SCAN, with Löwdin's projections of the states", "program": "our DFT code", "known_error": "In our tests on 61 crystals, our DFT code and VASP agreed within 0.05 eV on a centre and 1 point on a share nine times in ten, but another choice of orbitals often changes a share by 10 to 60% of itself, and typically moves a centre by 0.1 eV, or by 0.3 for an early metal's d and 0.7 for a metal's p."}, "notes": ["Our DFT code projects the states on free atoms' orbitals, made orthogonal by Löwdin's method, and our own script averages over energy, so counts and shares are approximate.", "A shell's centre is the mean energy of the middle 80% of its filled states, over all its element's atoms, and its marks are the means around their 10% and 90% points. Its count includes its share of the bonds, so a formally empty shell has one too.", "Energies are from the Fermi level, and states are counted down to −12 eV, or −17 for Er 5d, Sn 5s and Sn 5p. A shell may have gaps between its marks, so its centre is a mean and needn't be a level. Weight in a distant band can pull a mark far out, and the centre too.", "Densities of states are of both spins, and are converged to about 5%, except beside narrow peaks and in dips. Those at the Fermi level are averaged over about 0.1 eV, so beside a steep edge they take in its tail.", "The rest of the states lies in shells that aren't named, such as most elements' outer s, or in no orbital, as between the atoms. Most metals' empty p shells aren't projected on, so their neighbours' counts and shares take in part of that weight.", "The d shell of Er is wide enough to take in part of the neighbours' states, so its weight in the filled states and at the Fermi level can be too high.", "These states are calculated without spin–orbit coupling, which would split Sn 5p.", "The remaining notes are on the crystal's structure and ground state.", "A real form can lie above another if it is made at high pressure or temperature. DFT can also misrank two forms, as r²SCAN puts rutile above anatase, and hcp Co above bcc.", "Er is calculated as trivalent, with its 4f electrons held in the core, so their moment and levels are left out. Its PAW file is pslibrary's, regenerated with an added f projector that was set by agreement with VASP.", "The ground state's values with spin–orbit coupling are our DFT code's without it, plus the changes that VASP finds in r²SCAN, since our DFT code can't add it with our PAW files that hold 4f electrons in the core."], "values": {"filled_shells": {"Er 5d": {"electrons_per_atom": 2.0, "centre_eV": -2.46, "lower_mark_eV": -6.7, "upper_mark_eV": -0.4}, "Pd 4d": {"electrons_per_atom": 9.3, "centre_eV": -3.45, "lower_mark_eV": -4.5, "upper_mark_eV": -2.1}, "Sn 5s": {"electrons_per_atom": 1.3, "centre_eV": -7.92, "lower_mark_eV": -9.1, "upper_mark_eV": -3.4}, "Sn 5p": {"electrons_per_atom": 3.0, "centre_eV": -2.75, "lower_mark_eV": -4.9, "upper_mark_eV": -0.5}}, "states_at_the_fermi_level_per_eV_per_atom": 0.4, "mean_states_per_eV_per_atom_in_ranges_from_the_fermi_level": {"−1.5 to 0 eV": 0.58, "−0.3 to 0 eV": 0.48, "0 to 0.3 eV": 0.36, "0 to 1.5 eV": 0.47}, "shares_at_the_fermi_level_percent": {"Er 5d": 43, "Sn 5p": 33, "Pd 4d": 16, "Sn 5s": 2, "the rest": 6}, "states_at_the_fermi_level_per_eV_per_atom_of_its_element": {"Er 5d": 0.52, "Pd 4d": 0.2, "Sn 5s": 0.021, "Sn 5p": 0.39}}, "structure": {"cell": {"a": 7.116, "b": 4.597, "c": 7.888}, "sites": [["Er", "4c", 0.0092, 0.25, 0.2081], ["Pd", "4c", 0.2962, 0.25, 0.9172], ["Sn", "4c", 0.1976, 0.25, 0.5884]], "relaxed_in": "r²SCAN", "starting_structure": "a calculated one from the Materials Project"}, "ground_state": {"method": "r²SCAN", "program": "our DFT code", "energy_above_hull_meV_per_atom": 14, "magnetic_order_without_4f_moments": "none"}, "notes_on_the_results": {"notes": ["Within 1.5 eV of the Fermi level the density of states, per eV and atom and averaged over about 0.1 eV, is highest (0.82) at +0.90 eV. It stays above half of that from +0.63 to +1.38 eV. Within 1.5 eV of the Fermi level it is lowest (0.30) at +0.45 eV.", "The remaining notes are on the crystal's structure and ground state.", "The crystal lies 14 meV per atom above another structure of this formula, one from the Materials Project in space group P-62m."]}, "run_times": {"this_property": ["Our DFT code, r²SCAN single point with density of states (12 atoms, 200 k-points, 1,134-point k-mesh for the density of states): 43 s on 16 vCPUs (AMD EPYC)."]}}